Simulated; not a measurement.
{"series": "Ca on In's site in different crystals", "what_changes": "the host, in order of its band gap", "about": "These values are gathered from the members' own records, and the series may have further members that aren't given here. A pair of members is compared in the methods that have both. The methods disagree on it if two put it in opposite orders, each by more than any stated margin, and it's otherwise too close to tell if one is within that margin. Signs are counted likewise. A percentage is null where the mean size is within the margin. Agreement between methods doesn't show that they're right.", "quantities": [{"quantity": "the donor level, at which it stops being positive, in eV below the conduction-band bottom", "methods_and_checks": ["Each member is one guest atom in a supercell at one k-point, corrected for the cell's size, and usually by a larger cell in r²SCAN, which in narrow gaps has four. With VASP its structures were searched for in PBEsol and relaxed in r²SCAN, with rVV10 where that is named. The hybrids HSE06 and DD-RSH-CAM, in our DFT code, start mainly from those and from each other's, and r²SCAN's levels are set against HSE06's band edges, so the three aren't independent. Spin–orbit coupling is left out. Where an element has several sites, members may be on different ones. A value that isn't settled is left out, and the members' own records have further doubts. On 104 measured levels r²SCAN was 14% of the gap off on average, which passed our mark. It missed on 3d metals on a site and in Ge. On 105 measured levels HSE06 was 13% of the gap off on average, which passed our mark. It missed on 3d metals on a site, on interstitials and in Ge. On 98 measured levels DD-RSH-CAM was 16% of the gap off on average, which passed our mark. It missed on 3d metals on a site, on interstitials, in Ge, on single acceptors, on interstitial hydrogen and on 3d metals. The tests of the method as it's run here weren't blind: the calculation, and our rules for which values count, were refined after results on those cases had been seen, though nothing was fitted to them. In earlier blind tests against measurement, all three passed our mark on hydrogen and missed it on single donors, and r²SCAN passed it on 3d metals and missed it on single acceptors. A level in the gap is never negative, so the tally of signs says nothing here."], "members": [{"member": "InN (P6_3mc)", "note": "None is counted, though there may be one, in each method."}, {"member": "InSb (F-43m)", "note": "None was found in r²SCAN+rVV10 and HSE06. None is counted, though there may be one, in DD-RSH-CAM."}, {"member": "InAs (F-43m)", "note": "None was found in each method."}, {"member": "In3AlAs4 (P-43m)", "note": "None is counted, though there may be one, in each method."}, {"member": "InP (F-43m)", "note": "None was found in each method."}, {"member": "In2O3 (Ia-3)", "note": "It is (+1/−1) in each method.", "r²SCAN": 1.7, "HSE06": 1.61, "DD-RSH-CAM": 1.85}, {"member": "ZnInGaO4 (R3m)", "note": "It is (+1/−1) in HSE06. It isn't settled in r²SCAN.", "HSE06": 2.56, "DD-RSH-CAM": 2.85}, {"member": "InAl3As4 (P-43m)", "note": "None is counted, though there may be one, in r²SCAN and HSE06. It isn't settled in DD-RSH-CAM."}, {"member": "InAlP2 (P-4m2)", "note": "None is counted, though there may be one, in r²SCAN and HSE06. It isn't settled in DD-RSH-CAM."}, {"member": "InAl3P4 (P-43m)", "note": "None is counted, though there may be one, in r²SCAN.", "HSE06": 2.37, "DD-RSH-CAM": 2.39}, {"member": "InAl7N8 (Cm)", "note": "None is counted, though there may be one, in r²SCAN.", "HSE06": 4.08, "DD-RSH-CAM": 4.15}], "agreement": {"margin": 0.05, "all methods": {"on_each_member's_sign": {"agree": 4, "disagree": 0}, "on_each_pair's_order": {"agree": 6, "disagree": 0}}, "DD-RSH-CAM against HSE06": {"on_each_member's_sign": {"agree": 4, "disagree": 0}, "on_each_pair's_order": {"agree": 6, "disagree": 0}, "mean_difference": 0.155, "mean_absolute_difference_as_percent_of_the_mean_size": 5.8, "mean_absolute_difference_in_changes_between_members_as_percent_of_their_mean_size": 12.9}}}, {"quantity": "the acceptor level, at which it turns negative, in eV above the valence-band top", "methods_and_checks": ["Each member is one guest atom in a supercell at one k-point, corrected for the cell's size, and usually by a larger cell in r²SCAN, which in narrow gaps has four. With VASP its structures were searched for in PBEsol and relaxed in r²SCAN, with rVV10 where that is named. The hybrids HSE06 and DD-RSH-CAM, in our DFT code, start mainly from those and from each other's, and r²SCAN's levels are set against HSE06's band edges, so the three aren't independent. Spin–orbit coupling is left out. Where an element has several sites, members may be on different ones. A value that isn't settled is left out, and the members' own records have further doubts. On 104 measured levels r²SCAN was 14% of the gap off on average, which passed our mark. It missed on 3d metals on a site and in Ge. On 105 measured levels HSE06 was 13% of the gap off on average, which passed our mark. It missed on 3d metals on a site, on interstitials and in Ge. On 98 measured levels DD-RSH-CAM was 16% of the gap off on average, which passed our mark. It missed on 3d metals on a site, on interstitials, in Ge, on single acceptors, on interstitial hydrogen and on 3d metals. The tests of the method as it's run here weren't blind: the calculation, and our rules for which values count, were refined after results on those cases had been seen, though nothing was fitted to them. In earlier blind tests against measurement, all three passed our mark on hydrogen and missed it on single donors, and r²SCAN passed it on 3d metals and missed it on single acceptors. A level in the gap is never negative, so the tally of signs says nothing here."], "members": [{"member": "InN (P6_3mc)", "note": "It rests on a trapped carrier's orbital in r²SCAN.", "r²SCAN": 0.21, "HSE06": 0.09, "DD-RSH-CAM": 0.36}, {"member": "InSb (F-43m)", "note": "It is probably shallower than is given in r²SCAN+rVV10. A spread carrier makes it less sure in HSE06 and DD-RSH-CAM.", "r²SCAN+rVV10": 0.08, "HSE06": 0.26, "DD-RSH-CAM": 0.17}, {"member": "InAs (F-43m)", "note": "It is probably shallower than is given in r²SCAN+rVV10. A spread carrier makes it less sure in HSE06 and DD-RSH-CAM.", "r²SCAN+rVV10": 0.05, "HSE06": 0.12, "DD-RSH-CAM": 0.21}, {"member": "In3AlAs4 (P-43m)", "note": "A hydrogen-like model gives it in HSE06. It rests on a trapped carrier's orbital in r²SCAN+rVV10. A spread carrier makes it less sure in DD-RSH-CAM.", "r²SCAN+rVV10": 0.13, "HSE06": 0.04, "DD-RSH-CAM": 0.08}, {"member": "InP (F-43m)", "note": "It is probably shallower than is given in r²SCAN+rVV10. A spread carrier makes it less sure in HSE06 and DD-RSH-CAM.", "r²SCAN+rVV10": 0.09, "HSE06": 0.12, "DD-RSH-CAM": 0.23}, {"member": "In2O3 (Ia-3)", "note": "It is (+1/−1) in each method.", "r²SCAN": 0.91, "HSE06": 0.99, "DD-RSH-CAM": 1.82}, {"member": "ZnInGaO4 (R3m)", "note": "It is (+1/−1) in HSE06. It rests on a trapped carrier's orbital in r²SCAN.", "r²SCAN": 0.65, "HSE06": 0.5, "DD-RSH-CAM": 1.64}, {"member": "InAl3As4 (P-43m)", "note": "It rests on a trapped carrier's orbital in r²SCAN.", "r²SCAN": 0.43, "HSE06": 0.26, "DD-RSH-CAM": 0.36}, {"member": "InAlP2 (P-4m2)", "note": "It rests on a trapped carrier's orbital in r²SCAN. It isn't settled in DD-RSH-CAM.", "r²SCAN": 0.35, "HSE06": 0.23}, {"member": "InAl3P4 (P-43m)", "note": "It rests on a trapped carrier's orbital in r²SCAN.", "r²SCAN": 0.57, "HSE06": 0.39, "DD-RSH-CAM": 0.52}, {"member": "InAl7N8 (Cm)", "note": "It rests on a trapped carrier's orbital in r²SCAN.", "r²SCAN": 1.52, "HSE06": 1.15, "DD-RSH-CAM": 1.77}], "agreement": {"margin": 0.05, "all methods": {"on_each_member's_sign": {"agree": 9, "disagree": 0, "too_close_to_tell": 2}, "on_each_pair's_order": {"agree": 37, "disagree": 3, "too_close_to_tell": 11}}, "DD-RSH-CAM against HSE06": {"on_each_member's_sign": {"agree": 9, "disagree": 0, "too_close_to_tell": 1}, "on_each_pair's_order": {"agree": 35, "disagree": 2, "too_close_to_tell": 8}, "mean_difference": 0.324, "mean_absolute_difference_as_percent_of_the_mean_size": 87.2, "mean_absolute_difference_in_changes_between_members_as_percent_of_their_mean_size": 104.1}, "r²SCAN against HSE06": {"on_each_member's_sign": {"agree": 7, "disagree": 0}, "on_each_pair's_order": {"agree": 20, "disagree": 0, "too_close_to_tell": 1}, "mean_difference": 0.147, "mean_absolute_difference_as_percent_of_the_mean_size": 33.0, "mean_absolute_difference_in_changes_between_members_as_percent_of_their_mean_size": 30.8}, "r²SCAN+rVV10 against HSE06": {"on_each_member's_sign": {"agree": 2, "disagree": 0, "too_close_to_tell": 2}, "on_each_pair's_order": {"agree": 0, "disagree": 1, "too_close_to_tell": 5}, "mean_difference": -0.0475, "mean_absolute_difference_as_percent_of_the_mean_size": 68.5, "mean_absolute_difference_in_changes_between_members_as_percent_of_their_mean_size": 128.8}}}, {"quantity": "formation energy from the elements at 0 K, with the Fermi level in mid-gap, in eV", "methods_and_checks": ["The guest comes from its element at 0 K, and any atom that it replaces returns to its own, so no compound limits their chemical potentials. The Fermi level is in the middle of HSE06's gap, and each method has its own lowest charge there. The elements have r²SCAN's structures and magnetic orders in each method, but for weak moments and moves worth under 0.05 eV, and any change that r²SCAN found in a larger supercell is added in each. Unless it's noted otherwise, the r²SCAN and rev-vdW-DF2 values are VASP's, shifted by our DFT code's difference from it on single points in r²SCAN. The HSE06 value comes from the same code and supercells as its levels, with no dispersion forces. The rev-vdW-DF2 value comes from single points in VASP on r²SCAN's structures and spins, at each charge within 0.5 eV of the lowest in r²SCAN. HSE06's and rev-vdW-DF2's formation energies haven't been checked against measurements."], "members": [{"member": "InN (P6_3mc)", "r²SCAN": 0.15, "HSE06": 0.14, "rev-vdW-DF2": -0.13}, {"member": "InSb (F-43m)", "note": "The charge in mid-gap is −1 in r²SCAN+rVV10, 0 in HSE06, −1 in rev-vdW-DF2.", "r²SCAN+rVV10": -0.01, "HSE06": 0.18, "rev-vdW-DF2": -0.43}, {"member": "InAs (F-43m)", "r²SCAN+rVV10": -0.14, "HSE06": 0.06, "rev-vdW-DF2": -0.15}, {"member": "In3AlAs4 (P-43m)", "r²SCAN+rVV10": -0.26, "HSE06": -0.08, "rev-vdW-DF2": -0.26}, {"member": "InP (F-43m)", "r²SCAN+rVV10": -0.25, "HSE06": -0.13, "rev-vdW-DF2": -0.38}, {"member": "In2O3 (Ia-3)", "r²SCAN": -0.85, "HSE06": -0.98, "rev-vdW-DF2": -1.13}, {"member": "ZnInGaO4 (R3m)", "r²SCAN": -1.31, "HSE06": -1.36, "rev-vdW-DF2": -1.55}, {"member": "InAl3As4 (P-43m)", "r²SCAN": -0.19, "HSE06": -0.08, "rev-vdW-DF2": -0.26}, {"member": "InAlP2 (P-4m2)", "r²SCAN": -0.28, "HSE06": -0.23, "rev-vdW-DF2": -0.46}, {"member": "InAl3P4 (P-43m)", "r²SCAN": 0.14, "HSE06": 0.19, "rev-vdW-DF2": -0.04}, {"member": "InAl7N8 (Cm)", "r²SCAN": 0.09, "HSE06": 0.08, "rev-vdW-DF2": -0.27}], "agreement": {"margin": 0.1, "all methods": {"on_each_member's_sign": {"agree": 4, "disagree": 2, "too_close_to_tell": 5}, "on_each_pair's_order": {"agree": 35, "disagree": 3, "too_close_to_tell": 17}}, "rev-vdW-DF2 against HSE06": {"on_each_member's_sign": {"agree": 4, "disagree": 2, "too_close_to_tell": 5}, "on_each_pair's_order": {"agree": 37, "disagree": 3, "too_close_to_tell": 15}, "mean_difference": -0.259, "mean_absolute_difference_as_percent_of_the_mean_size": 81.2, "mean_absolute_difference_in_changes_between_members_as_percent_of_their_mean_size": 24.1}, "r²SCAN against HSE06": {"on_each_member's_sign": {"agree": 5, "disagree": 0, "too_close_to_tell": 2}, "on_each_pair's_order": {"agree": 17, "disagree": 0, "too_close_to_tell": 4}, "mean_difference": -0.00143, "mean_absolute_difference_as_percent_of_the_mean_size": 13.4, "mean_absolute_difference_in_changes_between_members_as_percent_of_their_mean_size": 13.6}, "r²SCAN+rVV10 against HSE06": {"on_each_member's_sign": {"agree": 1, "disagree": 0, "too_close_to_tell": 3}, "on_each_pair's_order": {"agree": 5, "disagree": 0, "too_close_to_tell": 1}, "mean_difference": -0.172, "mean_absolute_difference_as_percent_of_the_mean_size": 153.3, "mean_absolute_difference_in_changes_between_members_as_percent_of_their_mean_size": 23.4}}}]}